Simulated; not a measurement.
{"material": "amorphous Sn₇₆Ga₂₄ oxide", "family": "amorphous oxide semiconductors", "design": {"base": "Sn", "second": "Ga", "second_percent": 24, "third": null, "third_percent": 0, "fourth": null, "fourth_percent": 0}, "nominal_atomic_percent": {"Ga": 8.33, "O": 65.28, "Sn": 26.39}, "method": "One cell of this glass, which learned potentials quenched from the melt and DFT then relaxed. One cell's values scatter about the glass's. Springs kept the hot anions from pairing. So fast a quench leaves more disorder than a real glass has, and the composition may really crystallise or unmix. VASP then calculated the cells in r²SCAN+rVV10 at one k-point, without spin. A cell counts as relaxed if no force is over 0.15 eV/Å. A learned potential proposes how the ions follow a strain or a field, and directions in which it slides are pinned. That can leave one cell's modulus a fifth too high. The moduli are Voigt's averages, an upper bound. Neighbours are counted within 1.32 times the cation's usual distance to its three nearest anions, and their means are over the cations. The mean bond length averages each kind of bond's median. The formation energy is from the elements' crystals and molecules, whose runs had their own cutoff and k-meshes, with no correction. The electrons' responses are plain r²SCAN's. ε∞ is from our DFT code, by perturbation theory on a 3×3×3 mesh, with the cells as VASP had relaxed them. The ions' part of κ is VASP's, with Born charges from a finite field at one k-point. The spectrum is VASP's, of independent electrons on a 3×3×3 mesh, with the empty bands raised by HSE06's shift. Tauc's line is fitted where α is 30,000 to 200,000 per cm, and no gap is given where it ends well below the cells' lowest transitions. The index is at 633 nm, from our DFT code's ε∞, with that spectrum's dispersion.", "check_against_measurements": {"summary": "Against measurements on dense films and bulk glasses of oxides and oxynitrides, this method's mean error, and its root-mean-square error in a change, were: density 1% low and 5% (45 cases); Young's modulus 18% low and 21% (29 cases); index 1% high and 3% (34 cases); dielectric constant κ 3% low and 37% (76 cases); Tauc gap 13% low and 23% (31 cases, and 1 with no value). Over amorphous materials of all sorts, they were 1% high and 2% for 50 bond lengths, and 1% high and 13% for 53 coordination numbers. No formation energy or thermal conductivity was compared. Those cases had ε∞ from VASP's finite field at one k-point, so the index and κ with our DFT code's ε∞ haven't been compared with measurements.", "properties": {"density": {"bar": "met", "least_change_taken_as_resolved": "12%"}, "Young's modulus": {"bar": "missed, with an error in a change of 21% (23% among films), against a bar of 11% and 64% for predicting no change", "least_change_taken_as_resolved": "26%"}, "refractive index": {"bar": "missed, with an error in a change of 4.1% among films, against a bar of 3.5% and 19% for predicting no change", "least_change_taken_as_resolved": "7%"}, "dielectric constant κ": {"bar": "missed, with an error in a change of 37% (45% among films), against a bar of 15% and 90% for predicting no change", "least_change_taken_as_resolved": "57%"}, "mean bond length": {"bar": "missed, with an error in a change of 2.7% among films, against a bar of 2% and 22% for predicting no change", "least_change_taken_as_resolved": "4%"}, "mean coordination number": {"bar": "missed, with an error in a change of 13% (15% among films), against a bar of 10% and 69% for predicting no change", "least_change_taken_as_resolved": "17%"}}}, "atoms_in_the_cell": {"Ga": 8, "O": 64, "Sn": 26}, "density_g_per_cm3": 6.56, "youngs_modulus_gpa": 158.984, "mean_coordination": 5.853, "mean_bond_length_angstrom": 2.039, "formation_energy_ev_per_atom": -1.816, "static_dielectric_constant": 14.425, "refractive_index": 2.117, "bulk_modulus_gpa": 137.014, "shear_modulus_gpa": 60.839, "electronic_dielectric_constant": 4.292, "hse06_gap_between_levels_at_gamma_ev": 2.72, "failures": [], "structure_from_the_learned_potential": {"cubic_cell_side_angstrom": 10.587, "positions_angstrom": {"Ga": [[6.123, 2.44, 5.934], [7.571, 9.057, 4.025], [7.735, 3.546, 3.903], [3.98, 0.685, 7.147], [9.803, 4.192, 8.986], [10.512, 5.081, 4.184], [6.488, 1.709, 9.286], [1.303, 0.233, 6.461]], "O": [[5.31, 0.708, 10.386], [2.558, 0.897, 0.44], [3.455, 4.391, 4.242], [9.935, 8.398, 8.814], [8.293, 5.738, 8.604], [5.874, 9.083, 4.733], [2.518, 1.761, 6.174], [5.954, 3.124, 4.175], [6.205, 4.352, 6.678], [8.69, 4.876, 4.775], [7.981, 10.336, 2.723], [8.803, 2.475, 2.893], [6.117, 7.657, 8.753], [10.124, 0.161, 7.479], [5.103, 0.893, 5.601], [4.688, 9.607, 7.714], [0.212, 1.3, 2.162], [7.829, 1.06, 0.047], [9.653, 6.668, 0.122], [0.34, 6.934, 3.761], [7.895, 9.256, 7.819], [3.237, 1.635, 3.316], [8.808, 9.805, 5.129], [9.798, 5.136, 2.34], [2.889, 9.839, 5.199], [0.886, 3.656, 3.282], [9.034, 3.868, 7.304], [0.754, 5.309, 8.948], [4.08, 5.62, 9.4], [5.783, 3.003, 1.408], [7.065, 6.267, 0.427], [7.119, 4.763, 2.456], [3.407, 8.479, 10.358], [0.21, 0.311, 10.227], [2.071, 7.403, 8.265], [5.359, 0.506, 2.415], [5.644, 5.971, 4.096], [10.057, 6.575, 6.606], [7.911, 2.114, 5.428], [3.365, 3.601, 1.543], [0.151, 2.582, 8.348], [2.92, 9.538, 2.401], [3.259, 7.322, 3.52], [0.892, 4.354, 5.663], [5.673, 8.504, 1.762], [0.716, 9.095, 6.015], [0.356, 9.643, 3.281], [3.306, 4.865, 6.857], [7.683, 7.42, 6.03], [1.024, 3.317, 0.185], [7.928, 1.33, 8.169], [8.036, 9.123, 0.031], [2.345, 0.326, 8.11], [2.193, 6.906, 5.657], [0.098, 1.457, 5.237], [0.62, 8.47, 0.987], [1.987, 6.335, 0.716], [3.164, 3.112, 9.265], [5.193, 2.097, 7.719], [4.752, 7.154, 6.732], [8.994, 3.678, 0.04], [6.274, 3.586, 9.421], [4.702, 5.945, 1.629], [8.187, 7.607, 2.965]], "Sn": [[6.191, 8.616, 6.807], [4.171, 1.715, 1.269], [0.818, 7.357, 9.844], [2.119, 2.89, 4.615], [4.079, 7.663, 8.679], [4.7, 4.122, 8.129], [3.613, 7.726, 1.577], [4.291, 10.552, 4.01], [4.9, 4.252, 2.853], [1.354, 5.774, 7.036], [9.513, 8.588, 6.71], [3.966, 6.129, 5.205], [8.069, 5.483, 6.6], [9.58, 0.637, 3.695], [1.568, 1.685, 9.416], [7.132, 4.255, 0.48], [7.966, 7.414, 9.582], [6.483, 6.737, 2.347], [1.233, 10.324, 1.48], [10.28, 3.242, 1.684], [9.963, 7.128, 2.035], [2.626, 4.607, 10.551], [1.688, 8.407, 4.356], [6.705, 10.294, 1.101], [9.361, 1.962, 6.833], [9.026, 10.494, 9.297]]}}, "structure_relaxed_by_dft": {"cubic_cell_side_angstrom": 10.572, "positions_angstrom": {"Ga": [[6.111, 2.433, 5.934], [7.568, 9.024, 4.024], [7.718, 3.526, 3.901], [3.971, 0.687, 7.148], [9.783, 4.196, 8.975], [10.487, 5.076, 4.18], [6.48, 1.713, 9.271], [1.307, 0.231, 6.453]], "O": [[5.299, 0.696, 10.367], [2.559, 0.898, 0.435], [3.439, 4.385, 4.241], [9.919, 8.397, 8.798], [8.284, 5.728, 8.598], [5.86, 9.066, 4.721], [2.525, 1.768, 6.176], [5.924, 3.106, 4.173], [6.193, 4.362, 6.669], [8.666, 4.873, 4.766], [7.982, 10.305, 2.715], [8.787, 2.457, 2.881], [6.116, 7.641, 8.74], [10.115, 0.172, 7.464], [5.105, 0.871, 5.601], [4.684, 9.599, 7.723], [0.227, 1.3, 2.164], [7.826, 1.068, 0.053], [9.643, 6.65, 0.108], [0.34, 6.921, 3.747], [7.878, 9.261, 7.798], [3.239, 1.633, 3.317], [8.805, 9.792, 5.125], [9.763, 5.123, 2.323], [2.882, 9.821, 5.192], [0.894, 3.666, 3.264], [9.018, 3.868, 7.285], [0.759, 5.305, 8.945], [4.073, 5.626, 9.392], [5.774, 2.991, 1.402], [7.057, 6.256, 0.434], [7.103, 4.747, 2.462], [3.405, 8.469, 10.348], [0.207, 0.316, 10.215], [2.074, 7.396, 8.253], [5.365, 0.504, 2.415], [5.636, 5.963, 4.096], [10.038, 6.565, 6.599], [7.905, 2.106, 5.414], [3.357, 3.592, 1.536], [0.161, 2.59, 8.331], [2.929, 9.54, 2.378], [3.255, 7.327, 3.521], [0.874, 4.331, 5.665], [5.671, 8.491, 1.758], [0.718, 9.072, 6.018], [0.364, 9.629, 3.278], [3.301, 4.851, 6.853], [7.665, 7.416, 6.012], [1.02, 3.32, 0.179], [7.92, 1.336, 8.149], [8.029, 9.112, 0.034], [2.341, 0.317, 8.108], [2.179, 6.883, 5.644], [0.112, 1.461, 5.215], [0.607, 8.467, 0.975], [1.973, 6.334, 0.73], [3.168, 3.109, 9.255], [5.182, 2.102, 7.711], [4.739, 7.157, 6.715], [8.981, 3.66, 0.038], [6.265, 3.596, 9.409], [4.686, 5.932, 1.625], [8.181, 7.584, 2.949]], "Sn": [[6.177, 8.615, 6.794], [4.169, 1.706, 1.265], [0.818, 7.355, 9.824], [2.102, 2.881, 4.608], [4.076, 7.667, 8.665], [4.694, 4.125, 8.127], [3.614, 7.72, 1.58], [4.292, 10.533, 4.006], [4.883, 4.239, 2.853], [1.35, 5.754, 7.029], [9.499, 8.577, 6.702], [3.958, 6.116, 5.198], [8.049, 5.481, 6.591], [9.568, 0.632, 3.685], [1.571, 1.689, 9.4], [7.129, 4.243, 0.488], [7.952, 7.399, 9.579], [6.469, 6.716, 2.349], [1.238, 10.313, 1.472], [10.27, 3.233, 1.68], [9.951, 7.104, 2.019], [2.619, 4.607, 10.541], [1.677, 8.392, 4.36], [6.703, 10.282, 1.1], [9.358, 1.969, 6.82], [9.014, 10.483, 9.28]]}}, "run_times": ["r²SCAN response to a field in our DFT code, 4 runs (98 atoms): 25 to 29 s each on one H100."]}